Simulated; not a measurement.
{"what": "Decomposition of Al(Me-amd)(CH3)2 in the gas", "formula": "AlC6H15N2", "abbreviations": {"Me-amd": "N,N'-dimethylacetamidinate, C4H9N2"}, "about": "The first step by which one uncharged molecule falls into two, in the gas, which competes with atomic layer deposition. Routes of several steps, chains of radicals, reactions between molecules and those on surfaces weren't searched, and any of them can be far faster. The molecule is a precursor, a co-reactant or a possible by-product of a cycle that deposits a conductor, and may never have been made. Formulas show which atoms are joined, and no multiple bonds.", "method": {"program": "The DFT code, in Gaussian basis sets, with all electrons and scalar relativity (X2C), but for the values that are marked as in plane waves.", "search": "The learned potential OrbMol-v2 searched each species' shapes, conformers and spins. It also ranked the breaking of every bond outside a ring, and the usual eliminations, in which an atom or group moves through a ring of up to six to another that then leaves. It sought the saddles of up to six with low products. DFT followed the loss of each ligand from a metal, and what the potential found likeliest of the rest. Retro-ene steps, those that break two bonds of a ring, and most within one alkyl group weren't searched.", "structures": "The lowest few forms of each low spin, and the saddles, were relaxed in PBE0-D3(BJ), which also gave the harmonic vibrations. That used x2c-TZVPPall on C and H, and the energies' basis on other atoms.", "energies": "Single points on those structures, each with a search for lower electronic states, in x2c-TZVPPall (quadruple zeta from K on) with added diffuse functions, and with no counterpoise correction. Open shells are unrestricted, and so is a singlet where that lowers it. Each species has the spin that is lowest in ωB97M-V, which is the main method, and a saddle has the molecule's. ωB97M(2) is a double hybrid, which can fail badly for a partly filled d shell.", "CCSD(T)": "On restricted Hartree–Fock orbitals, in x2c-TZVPPall, plus MP2's change on going to x2c-QZVPPall with added diffuse functions. Hf to Hg instead have cc-pwCVTZ-PP and cc-pwCVQZ-PP, with core potentials. The valence is correlated, with any shells just under it. It isn't extrapolated to a complete basis.", "plane_waves": "Four functionals that are used on metals' surfaces are shown for comparison, and enter no rate. They are PAW single points on the same structures and spins, with 10 Å or more between periodic images, and cutoffs centred on 510 or 570 eV. RPBE has no dispersion, and optB88-vdW is close kin to rev-vdW-DF2, so their agreement shows little.", "thermal_terms": "An ideal gas of rigid rotors with unscaled harmonic vibrations, in one conformer. The entropy of modes under about 100 cm⁻¹ is damped by Grimme's formula. All the methods share these terms, and the spin–orbit shift.", "charges_and_bond_orders": "Intrinsic charges come from the DFT code's own form of intrinsic atomic orbitals, and bond orders are Wiberg–Mayer indices in similar orbitals.", "rates": "A channel with a saddle has transition-state theory's rate, with no tunnelling. One without is a rough ceiling, as no path was calculated: the equilibrium constant, times the rate at which its products would rejoin at every collision of hard spheres 5 Å across. That ceiling and kT/h cap every channel. A barrier to rejoining, a change of spin or the need to line up can make the real rate lower by powers of ten. Each is then slowed to 100 Pa of N2 by Lindemann and Hinshelwood's formula, with strong collisions and harmonic states. They're forward rates alone, and an error of 10 kJ/mol changes one 8-fold at 300 °C. The shared entropies' error can be tenfold too, and isn't in the spread."}, "check_against_measurements": "A check on 9 measured activation energies (of β-hydride elimination from alkyls of B, Al and Ga, and of the decay of SiH4, Si2H6 and GeH4) missed its marks, as only 5 gave a saddle in PBE0. With ωB97M-V added for such saddles, 9 of the same cases give one, and ωB97M-V is off by a mean of 10 kJ/mol (6.3%), and most on Si2H6, whose saddle lies under its products. Its changes between like molecules are 83% off, and too few are clear for a verdict. On 36 measured main-group bond enthalpies (nearly all to H, halogens or alkyls, and none of them to Ga or In), ωB97M-V is off by a mean of 10 kJ/mol (3.1%), and passes the marks that were set beforehand. Against 5 measured rates of silanes' and aluminium alkyls' eliminations at high pressure, the rates were off by a mean factor of 18.1 in ωB97M-V, 19.8 in PBE0-D3(BJ) and 86.0 in r²SCAN-D4. As free-energy barriers, in ωB97M-V, 8 differences between them of over 0.2 eV (0.68 on average) were 29% off, and 100% had the right sign. So ωB97M-V missed our pass mark (tenfold, with differences under 50% off and 85% right in sign). No transition metal's rate was checked, nor the slowing at low pressure.", "searched": {"starts_of_the_molecule": 28, "channels_ranked_by_the_learned_potential": 15, "saddles_sought": 6, "saddles_that_it_found": 5}, "doubts": ["Some of these results are doubtful; see the notes after them."], "channels": [{"reaction": "Al(Me-amd)(CH3)2 → AlH(CH3)2 + CH3NC(CH3)NCH2", "how": "H moves from C to Al, in a form in which a ligand has partly or wholly let go of the metal", "products_less_the_molecule": {"enthalpy_at_298_K_kJ_per_mol": {"ωB97M-V": 315.8, "PBE0-D3(BJ)": 329.6, "r²SCAN-D4": 326.3, "ωB97M(2)": 314.2, "CCSD(T)": 310.8}, "agreement": "They agree on its sign, and span 19 kJ/mol, or 6% of ωB97M-V's.", "the_same_in_plane_waves": {"rev-vdW-DF2": 301.7, "r²SCAN+rVV10": 329.2, "optB88-vdW": 302.0, "RPBE": 264.5}, "PBE0-D3(BJ)_entropy_at_298_K_and_1_bar_J_per_mol_K": 191}, "saddle": {"notes": "It's the lowest of 16 tries with the learned potential, refined in ωB97M-V. Only the potential's own saddle, which lies close by, was followed downhill to both sides. At the saddle these bonds of the molecule are already open: Al–N (3.23 Å). So it may join an isomer of the molecule to a complex of the products. The opening's own barrier wasn't calculated, which makes the rate a ceiling for this route, and another molecule's saddle may be of another kind. PBE0-D3(BJ) gave no saddle, so for this barrier the molecule's structure and vibrations are ωB97M-V's too. In ωB97M-V's enthalpy it lies below the separate products.", "over_the_molecule": {"enthalpy_at_298_K_kJ_per_mol": {"ωB97M-V": 201.1, "PBE0-D3(BJ)": 198.7, "r²SCAN-D4": 188.6, "ωB97M(2)": 201.9, "CCSD(T)": 200.9}, "agreement": "They agree on its sign, and span 13 kJ/mol, or 7% of ωB97M-V's.", "the_same_in_plane_waves": {"rev-vdW-DF2": 178.2, "r²SCAN+rVV10": 189.5, "optB88-vdW": 176.1, "RPBE": 184.6}, "ωB97M-V_entropy_at_298_K_and_1_bar_J_per_mol_K": -14}, "in_ωB97M-V": {"imaginary_wavenumber_cm⁻¹": 360, "breaking": [{"bond": "C–H", "length_Å": 1.916, "PBE0_order": 0.2}, {"bond": "Al–N", "length_Å": 1.993, "PBE0_order": 0.51}], "forming": [{"bond": "Al–H", "length_Å": 1.655, "PBE0_order": 0.64}], "atoms_Å": "Al 0.000 0.000 0.000; C 1.032 1.158 -1.220; H 0.414 1.849 -1.801; H 1.752 1.767 -0.666; H 1.612 0.572 -1.939; C 0.980 -1.297 1.112; H 1.528 -0.786 1.909; H 0.314 -2.014 1.599; H 1.721 -1.871 0.547; C -0.456 -2.176 -1.867; H -0.709 -2.216 -2.926; H -0.675 -3.146 -1.416; H 0.614 -2.003 -1.782; N -1.171 -1.099 -1.181; C -2.466 -1.056 -1.280; C -3.254 -2.058 -2.064; H -2.998 -1.992 -3.122; H -3.030 -3.074 -1.738; H -4.314 -1.864 -1.938; N -3.176 -0.128 -0.588; C -2.640 1.030 -0.403; H -3.104 1.716 0.294; H -1.165 0.855 0.807; H -1.915 1.446 -1.102"}}, "ceiling_on_the_forward_rate_at_300_°C": {"log10_per_s_in_100_Pa_of_N2": {"ωB97M-V": -8.8, "PBE0-D3(BJ)": -10.1, "r²SCAN-D4": -9.8, "ωB97M(2)": -8.7, "CCSD(T)": -8.4}, "in_ωB97M-V": {"at_high_pressure": {"log10_per_s": -8.8, "Arrhenius_energy_kJ_per_mol": 316, "log10_of_the_prefactor_per_s": 20.0}, "log10_of_the_share_of_10_Pa_of_this_reactant_that_this_step_alone_would_split_at_equilibrium": -7.3}}}, {"reaction": "Al(Me-amd)(CH3)2 → Al(CH3)3 + CH3NCNCH3", "how": "C moves from C to Al, in a form in which a ligand has partly or wholly let go of the metal", "products_less_the_molecule": {"enthalpy_at_298_K_kJ_per_mol": {"ωB97M-V": 268.8, "PBE0-D3(BJ)": 272.1, "r²SCAN-D4": 263.0, "ωB97M(2)": 268.2, "CCSD(T)": 271.8}, "agreement": "They agree on its sign, and span 9 kJ/mol, or 3% of ωB97M-V's.", "the_same_in_plane_waves": {"rev-vdW-DF2": 250.3, "r²SCAN+rVV10": 268.2, "optB88-vdW": 250.3, "RPBE": 195.4}, "PBE0-D3(BJ)_entropy_at_298_K_and_1_bar_J_per_mol_K": 210}, "saddle": {"notes": "It's the lowest of 16 tries with the learned potential, refined in PBE0-D3(BJ). Only the potential's own saddle, which lies close by, was followed downhill to both sides. At the saddle these bonds of the molecule are already open: Al–N (3.61 Å). So it may join an isomer of the molecule to a complex of the products. The opening's own barrier wasn't calculated, which makes the rate a ceiling for this route, and another molecule's saddle may be of another kind. In ωB97M-V's enthalpy it lies below the separate products.", "over_the_molecule": {"enthalpy_at_298_K_kJ_per_mol": {"ωB97M-V": 254.3, "PBE0-D3(BJ)": 247.7, "r²SCAN-D4": 231.6, "ωB97M(2)": 255.4, "CCSD(T)": 254.7}, "agreement": "They agree on its sign, and span 24 kJ/mol, or 9% of ωB97M-V's.", "the_same_in_plane_waves": {"rev-vdW-DF2": 225.3, "r²SCAN+rVV10": 233.4, "optB88-vdW": 223.6, "RPBE": 216.0}, "PBE0-D3(BJ)_entropy_at_298_K_and_1_bar_J_per_mol_K": 16}, "in_PBE0-D3(BJ)": {"imaginary_wavenumber_cm⁻¹": 394, "breaking": [{"bond": "C–C", "length_Å": 2.177, "PBE0_order": 0.3}, {"bond": "Al–N", "length_Å": 1.901, "PBE0_order": 0.48}], "forming": [{"bond": "Al–C", "length_Å": 2.096, "PBE0_order": 0.48}], "atoms_Å": "Al 0.000 0.000 0.000; C -0.179 1.675 -1.012; H -1.005 1.643 -1.728; H -0.360 2.528 -0.349; H 0.731 1.906 -1.575; C 1.487 -0.243 1.259; H 1.431 0.475 2.084; H 1.499 -1.242 1.702; H 2.458 -0.088 0.777; C -2.663 -3.470 -1.430; H -2.820 -2.956 -2.382; H -3.519 -4.118 -1.246; H -1.773 -4.099 -1.517; N -2.532 -2.550 -0.353; C -1.853 -1.593 -0.060; C -0.080 -1.624 -1.323; H 0.156 -2.640 -1.010; H -0.696 -1.640 -2.220; H 0.884 -1.192 -1.651; N -1.671 -0.574 0.701; C -2.716 -0.176 1.627; H -2.853 -0.926 2.409; H -2.425 0.764 2.092; H -3.669 -0.034 1.113"}}, "ceiling_on_the_forward_rate_at_300_°C": {"log10_per_s_in_100_Pa_of_N2": {"ωB97M-V": -9.2, "PBE0-D3(BJ)": -8.6, "r²SCAN-D4": -7.1, "ωB97M(2)": -9.3, "CCSD(T)": -9.2}, "in_ωB97M-V": {"at_high_pressure": {"log10_per_s": -9.2, "Arrhenius_energy_kJ_per_mol": 260, "log10_of_the_prefactor_per_s": 14.6}, "log10_of_the_share_of_10_Pa_of_this_reactant_that_this_step_alone_would_split_at_equilibrium": -4.7}}}, {"reaction": "Al(Me-amd)(CH3)2 → Al(CH3NC(CH2)NCH3)(CH3) + CH4", "how": "H moves from C to C through a ring of 6 atoms, and the bond between that C and Al breaks", "products_less_the_molecule": {"enthalpy_at_298_K_kJ_per_mol": {"ωB97M-V": 134.9, "PBE0-D3(BJ)": 139.2, "r²SCAN-D4": 137.3, "ωB97M(2)": 133.9, "CCSD(T)": 132.2}, "agreement": "They agree on its sign, and span 7 kJ/mol, or 5% of ωB97M-V's.", "the_same_in_plane_waves": {"rev-vdW-DF2": 125.1, "r²SCAN+rVV10": 138.2, "optB88-vdW": 128.2, "RPBE": 113.0}, "PBE0-D3(BJ)_entropy_at_298_K_and_1_bar_J_per_mol_K": 125}, "saddle": {"notes": "It's the lowest of 16 tries with the learned potential, refined in PBE0-D3(BJ). Only the potential's own saddle, which lies close by, was followed downhill to both sides.", "over_the_molecule": {"enthalpy_at_298_K_kJ_per_mol": {"ωB97M-V": 252.4, "PBE0-D3(BJ)": 239.6, "r²SCAN-D4": 234.9, "ωB97M(2)": 255.8, "CCSD(T)": 254.7}, "agreement": "They agree on its sign, and span 21 kJ/mol, or 8% of ωB97M-V's.", "the_same_in_plane_waves": {"rev-vdW-DF2": 225.9, "r²SCAN+rVV10": 233.2, "optB88-vdW": 234.6, "RPBE": 245.8}, "PBE0-D3(BJ)_entropy_at_298_K_and_1_bar_J_per_mol_K": -38}, "in_PBE0-D3(BJ)": {"imaginary_wavenumber_cm⁻¹": 1320, "breaking": [{"bond": "C–H", "length_Å": 1.546, "PBE0_order": 0.36}, {"bond": "Al–C", "length_Å": 2.241, "PBE0_order": 0.4}], "forming": [{"bond": "C–H", "length_Å": 1.392, "PBE0_order": 0.47}], "atoms_Å": "Al 0.000 0.000 0.000; C 0.486 1.360 -1.713; H 0.168 2.394 -1.862; H 1.284 1.463 -0.950; H 1.030 1.035 -2.602; C 1.389 0.025 1.356; H 1.527 1.023 1.780; H 1.137 -0.650 2.177; H 2.355 -0.293 0.954; C -0.385 -2.109 -2.158; H 0.023 -1.488 -2.968; H -1.216 -2.686 -2.574; H 0.388 -2.817 -1.857; N -0.801 -1.352 -1.009; C -1.777 -0.402 -1.147; C -2.108 0.159 -2.385; H -2.012 -0.448 -3.276; H -0.746 0.813 -2.058; H -2.873 0.924 -2.425; N -1.841 0.308 0.022; C -2.648 1.497 0.083; H -3.701 1.271 -0.112; H -2.583 1.919 1.086; H -2.339 2.273 -0.631"}}, "forward_rate_at_300_°C": {"log10_per_s_in_100_Pa_of_N2": {"ωB97M-V": -11.5, "PBE0-D3(BJ)": -10.4, "r²SCAN-D4": -9.9, "ωB97M(2)": -11.9, "CCSD(T)": -11.7}, "in_ωB97M-V": {"at_high_pressure": {"log10_per_s": -11.5, "Arrhenius_energy_kJ_per_mol": 263, "log10_of_the_prefactor_per_s": 12.4}, "log10_of_the_share_of_10_Pa_of_this_reactant_that_this_step_alone_would_split_at_equilibrium": -0.8}}}, {"reaction": "Al(Me-amd)(CH3)2 → Al(Me-amd)(CH3) + CH3", "how": "a ligand leaves the metal", "products_less_the_molecule": {"enthalpy_at_298_K_kJ_per_mol": {"ωB97M-V": 370.6, "PBE0-D3(BJ)": 342.9, "r²SCAN-D4": 328.5, "ωB97M(2)": 362.1, "CCSD(T)": 354.0}, "agreement": "They agree on its sign, and span 42 kJ/mol, or 11% of ωB97M-V's.", "the_same_in_plane_waves": {"rev-vdW-DF2": 337.3, "r²SCAN+rVV10": 328.3, "optB88-vdW": 336.4, "RPBE": 312.0}, "PBE0-D3(BJ)_entropy_at_298_K_and_1_bar_J_per_mol_K": 160}, "ceiling_on_the_forward_rate_at_300_°C": {"log10_per_s_in_100_Pa_of_N2": {"ωB97M-V": -15.3, "PBE0-D3(BJ)": -12.7, "r²SCAN-D4": -11.4, "ωB97M(2)": -14.5, "CCSD(T)": -13.8}, "in_ωB97M-V": {"at_high_pressure": {"log10_per_s": -15.3, "Arrhenius_energy_kJ_per_mol": 370, "log10_of_the_prefactor_per_s": 18.5}, "log10_of_the_share_of_10_Pa_of_this_reactant_that_this_step_alone_would_split_at_equilibrium": -10.6}}}, {"reaction": "Al(Me-amd)(CH3)2 → Al(CH3NC(CH3)NCH2)(CH3)2 + H", "how": "a covalent bond breaks", "products_less_the_molecule": {"enthalpy_at_298_K_kJ_per_mol": {"ωB97M-V": 364.6, "PBE0-D3(BJ)": 347.6, "r²SCAN-D4": 341.5, "ωB97M(2)": 369.0, "CCSD(T)": 368.4}, "agreement": "They agree on its sign, and span 28 kJ/mol, or 8% of ωB97M-V's.", "the_same_in_plane_waves": {"rev-vdW-DF2": 349.2, "r²SCAN+rVV10": 341.9, "optB88-vdW": 346.9, "RPBE": 329.7}, "PBE0-D3(BJ)_entropy_at_298_K_and_1_bar_J_per_mol_K": 112}, "ceiling_on_the_forward_rate_at_300_°C": {"log10_per_s_in_100_Pa_of_N2": {"ωB97M-V": -16.4, "PBE0-D3(BJ)": -14.9, "r²SCAN-D4": -14.3, "ωB97M(2)": -16.8, "CCSD(T)": -16.8}, "in_ωB97M-V": {"at_high_pressure": {"log10_per_s": -16.4, "Arrhenius_energy_kJ_per_mol": 371, "log10_of_the_prefactor_per_s": 17.4}, "log10_of_the_share_of_10_Pa_of_this_reactant_that_this_step_alone_would_split_at_equilibrium": -11.5}}}, {"reaction": "Al(Me-amd)(CH3)2 → Al(CH3)2 + Me-amd", "how": "a ligand leaves the metal", "products_less_the_molecule": {"enthalpy_at_298_K_kJ_per_mol": {"ωB97M-V": 505.5, "PBE0-D3(BJ)": 480.0, "r²SCAN-D4": 473.3, "ωB97M(2)": 505.1, "CCSD(T)": 501.6}, "agreement": "They agree on its sign, and span 32 kJ/mol, or 6% of ωB97M-V's.", "the_same_in_plane_waves": {"rev-vdW-DF2": 466.9, "r²SCAN+rVV10": 475.5, "optB88-vdW": 469.1, "RPBE": 423.0}, "PBE0-D3(BJ)_entropy_at_298_K_and_1_bar_J_per_mol_K": 193}, "ceiling_on_the_forward_rate_at_300_°C": {"log10_per_s_in_100_Pa_of_N2": {"ωB97M-V": -26.0, "PBE0-D3(BJ)": -23.7, "r²SCAN-D4": -23.1, "ωB97M(2)": -26.0, "CCSD(T)": -25.6}, "in_ωB97M-V": {"at_high_pressure": {"log10_per_s": -26.0, "Arrhenius_energy_kJ_per_mol": 506, "log10_of_the_prefactor_per_s": 20.1}, "log10_of_the_share_of_10_Pa_of_this_reactant_that_this_step_alone_would_split_at_equilibrium": -15.9}}}, {"reaction": "Al(Me-amd)(CH3)2 → Al(Me-amd) + C2H6", "how": "an elimination", "products_less_the_molecule": {"enthalpy_at_298_K_kJ_per_mol": {"ωB97M-V": 181.5, "PBE0-D3(BJ)": 183.8, "r²SCAN-D4": 199.9, "ωB97M(2)": 178.1, "CCSD(T)": 179.0}, "agreement": "They agree on its sign, and span 22 kJ/mol, or 12% of ωB97M-V's.", "the_same_in_plane_waves": {"rev-vdW-DF2": 165.4, "r²SCAN+rVV10": 199.7, "optB88-vdW": 171.2, "RPBE": 151.6}, "PBE0-D3(BJ)_entropy_at_298_K_and_1_bar_J_per_mol_K": 144}, "saddle": "In 48 tries the learned potential found no saddle that joins these, which doesn't show that there is none. It has no rate."}], "these_channels_together": {"conditions": "10 Pa of the vapour in 100 Pa of N2. In ωB97M-V at 300 °C the fastest is Al(Me-amd)(CH3)2 → AlH(CH3)2 + CH3NC(CH3)NCH2, which has only a ceiling. It's for single molecules, with no oligomer counted.", "fastest_of_them_at_300_°C": {"ωB97M-V": "Al(Me-amd)(CH3)2 → AlH(CH3)2 + CH3NC(CH3)NCH2", "PBE0-D3(BJ)": "Al(Me-amd)(CH3)2 → Al(CH3)3 + CH3NCNCH3", "r²SCAN-D4": "Al(Me-amd)(CH3)2 → Al(CH3)3 + CH3NCNCH3", "ωB97M(2)": "Al(Me-amd)(CH3)2 → AlH(CH3)2 + CH3NC(CH3)NCH2", "CCSD(T)": "Al(Me-amd)(CH3)2 → AlH(CH3)2 + CH3NC(CH3)NCH2"}, "log10_of_the_ceiling_on_the_forward_rate_per_s": {"100 °C": {"ωB97M-V": -21.8, "PBE0-D3(BJ)": -20.9, "r²SCAN-D4": -18.7, "ωB97M(2)": -22.0, "CCSD(T)": -21.9}, "200 °C": {"ωB97M-V": -14.1, "PBE0-D3(BJ)": -13.4, "r²SCAN-D4": -11.7, "ωB97M(2)": -14.2, "CCSD(T)": -14.0}, "300 °C": {"ωB97M-V": -8.7, "PBE0-D3(BJ)": -8.6, "r²SCAN-D4": -7.1, "ωB97M(2)": -8.6, "CCSD(T)": -8.3}, "400 °C": {"ωB97M-V": -4.5, "PBE0-D3(BJ)": -5.0, "r²SCAN-D4": -3.9, "ωB97M(2)": -4.4, "CCSD(T)": -4.1}}, "spread_across_methods_in_powers_of_ten": {"100 °C": 3.3, "200 °C": 2.5, "300 °C": 1.6, "400 °C": 1.1}, "°C_at_which_the_ceiling_on_the_forward_rate_reaches_0.01_per_s": {"ωB97M-V": 480, "PBE0-D3(BJ)": 505, "r²SCAN-D4": 475, "ωB97M(2)": 475, "CCSD(T)": 465}, "°C_at_which_Al(Me-amd)(CH3)2 → AlH(CH3)2 + CH3NC(CH3)NCH2_alone_would_split_1%_of_10_Pa_of_its_reactant_at_equilibrium": {"ωB97M-V": 630, "PBE0-D3(BJ)": 670, "r²SCAN-D4": 660, "ωB97M(2)": 625, "CCSD(T)": 615}}, "species": [{"species": "Al(Me-amd)(CH3)2", "spin_in_ωB97M-V": "singlet", "in_PBE0-D3(BJ)": {"ligands": [{"ligand": "CH3", "count": 2, "distances_Å": {"Al–C": [1.964]}, "summed_bond_order": 0.79, "intrinsic_charge_e": -0.42}, {"ligand": "Me-amd", "count": 1, "distances_Å": {"Al–N": [1.94, 1.943]}, "summed_bond_order": 0.98, "intrinsic_charge_e": -0.32}], "centre's_charge_e": {"intrinsic": 1.16, "Bader": 2.39}, "dipole_moment_D": 3.95, "highest_filled_level_eV": -6.21, "orbital_gap_eV": 5.8, "zero_point_energy_kJ_per_mol": 532.5, "entropy_at_298_K_J_per_mol_K": 480, "atoms_Å": "Al 0.000 0.000 0.000; C 1.066 1.347 -0.951; H 0.593 1.663 -1.884; H 1.219 2.245 -0.342; H 2.063 0.971 -1.202; C 0.638 -0.737 1.704; H 0.771 0.047 2.457; H -0.052 -1.475 2.122; H 1.611 -1.226 1.591; C -0.725 -2.429 -2.009; H -1.117 -2.254 -3.017; H -1.217 -3.324 -1.610; H 0.335 -2.660 -2.109; N -0.877 -1.289 -1.154; C -2.050 -0.725 -0.900; C -3.334 -1.200 -1.488; H -3.324 -1.049 -2.570; H -3.454 -2.271 -1.313; H -4.190 -0.674 -1.071; N -1.918 0.302 -0.075; C -3.006 1.121 0.372; H -3.750 0.558 0.947; H -2.616 1.900 1.026; H -3.525 1.622 -0.453"}}, {"species": "Al(Me-amd)(CH3)", "spin_in_ωB97M-V": "doublet", "in_PBE0-D3(BJ)": {"ligands": [{"ligand": "CH3", "count": 1, "distances_Å": {"Al–C": [1.971]}, "summed_bond_order": 0.84, "intrinsic_charge_e": -0.4}, {"ligand": "Me-amd", "count": 1, "distances_Å": {"Al–N": [1.937, 1.94]}, "summed_bond_order": 1.05, "intrinsic_charge_e": -0.33}], "centre's_charge_e": {"intrinsic": 0.72, "Bader": 1.65}, "atoms_Å": "Al 0.000 0.000 0.000; C 1.053 1.616 -0.405; H 0.408 2.473 -0.619; H 1.692 1.470 -1.280; H 1.693 1.877 0.443; C 1.866 -2.462 0.922; H 2.357 -2.442 -0.050; H 1.393 -3.445 1.030; H 2.647 -2.381 1.685; N 0.925 -1.383 0.992; C 0.143 -1.163 2.042; C 0.155 -2.002 3.272; H -0.195 -3.011 3.035; H -0.480 -1.587 4.050; H 1.172 -2.097 3.656; N -0.665 -0.136 1.817; C -1.657 0.330 2.741; H -2.396 -0.437 2.997; H -2.197 1.160 2.287; H -1.216 0.701 3.673"}}, {"species": "CH3", "spin_in_ωB97M-V": "doublet", "in_PBE0-D3(BJ)": {"bond_lengths_Å": {"C–H": [1.08]}, "atoms_Å": "C 0.000 0.000 0.000; H 0.208 0.568 0.894; H -0.318 -1.029 0.076; H 0.110 0.460 -0.970"}}, {"species": "Al(CH3)2", "spin_in_ωB97M-V": "doublet", "in_PBE0-D3(BJ)": {"ligands": [{"ligand": "CH3", "count": 2, "distances_Å": {"Al–C": [1.969]}, "summed_bond_order": 0.87, "intrinsic_charge_e": -0.38}], "centre's_charge_e": {"intrinsic": 0.76, "Bader": 1.49}, "atoms_Å": "Al 0.000 0.000 0.000; C 1.022 0.867 -1.443; H 1.653 1.657 -1.020; H 1.660 0.190 -2.011; H 0.329 1.350 -2.141; C -1.183 1.140 1.086; H -1.712 0.611 1.879; H -0.596 1.945 1.544; H -1.927 1.615 0.437"}}, {"species": "Me-amd", "spin_in_ωB97M-V": "doublet", "in_PBE0-D3(BJ)": {"bond_lengths_Å": {"C–H": [1.09, 1.1], "C–N": [1.32, 1.33, 1.43], "C–C": [1.5]}, "atoms_Å": "C 0.000 0.000 0.000; H -0.305 0.853 -0.605; H 0.643 0.364 0.812; H -0.892 -0.425 0.479; N 0.674 -0.959 -0.820; C 1.104 -2.068 -0.248; C 0.920 -2.362 1.213; H -0.140 -2.379 1.479; H 1.360 -3.327 1.449; H 1.391 -1.594 1.831; N 1.739 -3.004 -0.951; C 1.951 -2.793 -2.351; H 1.500 -3.632 -2.890; H 1.565 -1.849 -2.737; H 3.027 -2.865 -2.543"}}, {"species": "Al(CH3NC(CH3)NCH2)(CH3)2", "spin_in_ωB97M-V": "doublet", "in_PBE0-D3(BJ)": {"ligands": [{"ligand": "CH3NC(CH3)NCH2", "count": 1, "distances_Å": {"Al–N": [1.934, 1.971]}, "summed_bond_order": 0.96, "intrinsic_charge_e": -0.34}, {"ligand": "CH3", "count": 2, "distances_Å": {"Al–C": [1.959]}, "summed_bond_order": 0.8, "intrinsic_charge_e": -0.41}], "centre's_charge_e": {"intrinsic": 1.17, "Bader": 2.38}, "atoms_Å": "Al 0.000 0.000 0.000; C -1.144 0.361 2.915; H -1.984 0.117 3.552; H -0.322 0.943 3.301; N -1.091 -0.042 1.640; C -2.020 -0.770 1.002; C -3.271 -1.238 1.647; H -3.037 -1.859 2.516; H -3.850 -0.384 2.009; H -3.887 -1.814 0.961; N -1.642 -0.989 -0.256; C -2.421 -1.737 -1.198; H -3.403 -1.285 -1.381; H -2.582 -2.773 -0.879; H -1.894 -1.767 -2.151; C 1.609 -1.113 0.107; H 1.977 -1.386 -0.887; H 1.432 -2.042 0.655; H 2.428 -0.589 0.609; C 0.034 1.757 -0.865; H 0.296 1.682 -1.926; H -0.933 2.265 -0.804; H 0.778 2.416 -0.408"}}, {"species": "H", "spin_in_ωB97M-V": "doublet"}, {"species": "Al(CH3NC(CH2)NCH3)(CH3)", "spin_in_ωB97M-V": "singlet", "in_PBE0-D3(BJ)": {"ligands": [{"ligand": "CH3NC(CH2)NCH3", "count": 1, "distances_Å": {"Al–N": [1.788, 1.789]}, "summed_bond_order": 1.54, "intrinsic_charge_e": -0.88}, {"ligand": "CH3", "count": 1, "distances_Å": {"Al–C": [1.934]}, "summed_bond_order": 0.87, "intrinsic_charge_e": -0.35}], "centre's_charge_e": {"intrinsic": 1.23, "Bader": 2.35}, "atoms_Å": "Al 0.000 0.000 0.000; C -1.224 0.992 3.232; H -1.056 1.992 3.604; H -1.769 0.298 3.855; C -0.768 0.622 2.027; N -0.905 -0.632 1.408; C -1.594 -1.697 2.062; H -2.638 -1.441 2.275; H -1.591 -2.583 1.427; H -1.121 -1.967 3.015; N -0.048 1.404 1.107; C 0.282 2.761 1.403; H -0.612 3.375 1.563; H 0.839 3.193 0.571; H 0.904 2.844 2.302; C 0.648 -0.529 -1.743; H -0.116 -0.371 -2.509; H 1.529 0.048 -2.033; H 0.918 -1.587 -1.762"}}, {"species": "CH4", "spin_in_ωB97M-V": "singlet", "in_PBE0-D3(BJ)": {"bond_lengths_Å": {"C–H": [1.09]}, "atoms_Å": "C 0.000 0.000 0.000; H 0.445 -0.873 -0.475; H -1.022 0.125 -0.354; H -0.004 -0.137 1.080; H 0.582 0.885 -0.251"}}, {"species": "Al(CH3)3", "spin_in_ωB97M-V": "singlet", "in_PBE0-D3(BJ)": {"ligands": [{"ligand": "CH3", "count": 3, "distances_Å": {"Al–C": [1.957]}, "summed_bond_order": 0.82, "intrinsic_charge_e": -0.4}], "centre's_charge_e": {"intrinsic": 1.19, "Bader": 2.3}, "atoms_Å": "Al 0.000 0.000 0.000; C 1.242 1.506 0.149; H 1.507 1.939 -0.818; H 0.848 2.304 0.784; H 2.178 1.176 0.615; C -0.112 -1.015 -1.670; H -1.014 -1.627 -1.740; H 0.743 -1.697 -1.751; H -0.070 -0.367 -2.551; C -1.093 -0.490 1.548; H -0.518 -0.456 2.479; H -1.914 0.225 1.673; H -1.542 -1.482 1.463"}}, {"species": "CH3NCNCH3", "spin_in_ωB97M-V": "singlet", "in_PBE0-D3(BJ)": {"bond_lengths_Å": {"C–H": [1.09], "C–N": [1.21, 1.44]}, "atoms_Å": "C 0.000 0.000 0.000; H 0.836 -0.101 0.694; H -0.119 1.063 -0.217; H -0.908 -0.365 0.488; N 0.309 -0.707 -1.219; C -0.330 -1.608 -1.723; N -0.828 -2.584 -2.246; C -1.833 -2.596 -3.281; H -2.715 -3.130 -2.923; H -1.450 -3.139 -4.146; H -2.132 -1.594 -3.599"}}, {"species": "AlH(CH3)2", "spin_in_ωB97M-V": "singlet", "in_PBE0-D3(BJ)": {"ligands": [{"ligand": "CH3", "count": 2, "distances_Å": {"Al–C": [1.953]}, "summed_bond_order": 0.84, "intrinsic_charge_e": -0.39}, {"ligand": "H", "count": 1, "distances_Å": {"Al–H": [1.594]}, "summed_bond_order": 0.9, "intrinsic_charge_e": -0.25}], "centre's_charge_e": {"intrinsic": 1.03, "Bader": 2.27}, "atoms_Å": "Al 0.000 0.000 0.000; C 1.886 -0.246 0.446; H 1.980 -0.956 1.276; H 2.354 0.683 0.782; H 2.473 -0.646 -0.384; C -0.869 -0.971 -1.455; H -1.599 -1.682 -1.053; H -0.172 -1.534 -2.079; H -1.434 -0.293 -2.103; H -0.877 0.999 0.879"}}, {"species": "CH3NC(CH3)NCH2", "spin_in_ωB97M-V": "singlet", "in_PBE0-D3(BJ)": {"bond_lengths_Å": {"C–H": [1.09, 1.1], "C–N": [1.26, 1.41, 1.45], "C–C": [1.49]}, "atoms_Å": "C 0.000 0.000 0.000; H 0.338 0.836 0.622; H -0.428 0.242 -0.972; N 0.085 -1.205 0.350; C 0.632 -1.557 1.596; C -0.352 -1.574 2.720; H 0.131 -1.961 3.614; H -0.730 -0.567 2.913; H -1.211 -2.197 2.462; N 1.830 -1.924 1.765; C 2.731 -1.918 0.635; H 2.240 -2.145 -0.317; H 3.212 -0.939 0.535; H 3.522 -2.647 0.812"}}, {"species": "Al(Me-amd)", "spin_in_ωB97M-V": "singlet", "in_PBE0-D3(BJ)": {"ligands": [{"ligand": "Me-amd", "count": 1, "distances_Å": {"Al–N": [2.004, 2.008]}, "summed_bond_order": 1.03, "intrinsic_charge_e": -0.34}], "centre's_charge_e": {"intrinsic": 0.34, "Bader": 0.89}, "atoms_Å": "Al 0.000 0.000 0.000; C 2.218 1.761 -1.618; H 1.525 2.602 -1.596; H 2.340 1.465 -2.667; H 3.188 2.127 -1.261; N 1.698 0.711 -0.790; C 2.258 -0.487 -0.699; C 3.502 -0.875 -1.427; H 3.298 -0.935 -2.499; H 3.884 -1.836 -1.090; H 4.270 -0.113 -1.288; N 1.539 -1.289 0.070; C 1.847 -2.670 0.303; H 2.760 -2.797 0.896; H 1.961 -3.252 -0.620; H 1.030 -3.119 0.868"}}, {"species": "C2H6", "spin_in_ωB97M-V": "singlet", "in_PBE0-D3(BJ)": {"bond_lengths_Å": {"C–H": [1.09], "C–C": [1.52]}, "atoms_Å": "C 0.000 0.000 0.000; H -0.835 0.075 -0.699; H 0.750 -0.650 -0.455; H 0.440 0.995 0.092; C -0.451 -0.534 1.348; H -0.893 -1.528 1.256; H -1.201 0.117 1.803; H 0.384 -0.609 2.047"}}], "relaxed_again_in_plane_waves": {"method": "From the same search, relaxed in rev-vdW-DF2 with the spin held, and with vibrations by finite differences. Its entropy is harmonic, at 1 bar, with softer modes raised to 50 cm⁻¹.", "species": [{"species": "Al(Me-amd)(CH3)2", "in_rev-vdW-DF2": {"spin": "singlet", "entropy_at_298_K_J_per_mol_K": 506, "wavenumbers_cm⁻¹_(imaginary_as_negative)": "45 53 58 77 92 94 100 136 137 140 218 232 234 273 312 398 554 558 585 586 587 589 659 683 712 798 948 1010 1071 1083 1103 1125 1143 1184 1184 1250 1348 1391 1401 1406 1406 1411 1412 1423 1427 1446 1448 1452 1452 1494 1532 2887 2894 2920 2921 2925 2933 2954 2984 2985 2994 2994 3008 3014 3017 3058"}}]}, "notes_on_the_results": {"doubts": ["The DFT code warned of Me-amd in CCSD(T) (reference not lowest), so that method's value is less sure."]}, "run_times": ["search over shapes, conformers and spins, with the learned potential OrbMol-v2, 14 runs (4 to 24 atoms): 13 to 227 s each on 4 vCPUs (AMD EPYC, Intel Xeon).", "rev-vdW-DF2 relaxations and vibrations in plane waves, in the DFT code (24 atoms): 2,310 s on 8 vCPUs (AMD EPYC).", "single points in four functionals in plane waves, in the DFT code, 18 runs (1 to 24 atoms): 52 to 434 s each on 8 vCPUs (AMD EPYC).", "PBE0-D3(BJ) relaxations and vibrations, in the DFT code, 5 runs (16 to 24 atoms): 107 to 260 s each on 8 vCPUs (AMD EPYC).", "single points in four functionals, with PBE0's charges and bond orders, in the DFT code, 9 runs (16 to 24 atoms): 75 to 131 s each on 8 vCPUs (AMD EPYC).", "survey of the ways to fall apart, with the learned potential OrbMol-v2 (24 atoms): 83 s on 4 vCPUs (Intel Xeon).", "CCSD(T) in a triple-zeta basis, and MP2 in a quadruple-zeta one, in the DFT code, 6 runs (20 to 24 atoms): 275 to 899 s each on 32 vCPUs (AMD EPYC).", "CCSD(T) in a triple-zeta basis, and MP2 in a quadruple-zeta one, in the DFT code, in which at least one calculation stopped for want of memory (20 atoms): 130 s on 16 vCPUs (AMD EPYC).", "PBE0-D3(BJ) relaxations and vibrations, in the DFT code, 10 runs (1 to 15 atoms): 3 to 74 s each on 4 vCPUs (AMD EPYC).", "single points in four functionals, with PBE0's charges and bond orders, in the DFT code, 10 runs (1 to 15 atoms): 4 to 64 s each on 4 vCPUs (AMD EPYC).", "CCSD(T) in a triple-zeta basis, and MP2 in a quadruple-zeta one, in the DFT code, 4 runs (1 to 8 atoms): 2 to 8 s each on 4 vCPUs (AMD EPYC).", "CCSD(T) in a triple-zeta basis, and MP2 in a quadruple-zeta one, in the DFT code, 3 runs (9 to 11 atoms): 9 to 32 s each on 8 vCPUs (AMD EPYC).", "CCSD(T) in a triple-zeta basis, and MP2 in a quadruple-zeta one, in the DFT code, 6 runs (13 to 19 atoms): 14 to 673 s each on 16 vCPUs (AMD EPYC, Intel Xeon).", "CCSD(T) in a triple-zeta basis, and MP2 in a quadruple-zeta one, in the DFT code (23 atoms): 44 s on one H200.", "search for a saddle point, with the learned potential OrbMol-v2, 6 runs (24 atoms): 267 to 662 s each on 4 vCPUs (AMD EPYC, Intel Xeon).", "PBE0-D3(BJ) saddle search and vibrations, in the DFT code, 3 runs (24 atoms): 140 to 459 s each on 8 vCPUs (AMD EPYC).", "single points in four functionals in plane waves, in the DFT code, in which at least one calculation stopped for want of memory, 2 runs (24 atoms): 98 to 130 s each on 8 vCPUs (AMD EPYC).", "single points in four functionals in plane waves, in the DFT code, 2 runs (24 atoms): 108 to 123 s each on 16 vCPUs (AMD EPYC).", "ωB97M-V saddle search, relaxations and vibrations, in the DFT code (24 atoms): 299 s on 16 vCPUs (AMD EPYC)."]}